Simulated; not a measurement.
{"formula": "Sc4MgPd5", "space_group": "P4/mmm", "property": "electric field gradients and quadrupole couplings", "method": {"name": "r²SCAN", "program": "our DFT code", "known_error": "In our tests on 74 crystals, 83 quadrupole couplings of various elements lay typically 10% from the measured ones, and within 25% four times in five, though small ones can be far off."}, "notes": ["The gradients are for atoms at rest. Vzz is the tensor's principal value of largest size. A coupling is the size of eQVzz/h, for the isotope's tabulated quadrupole moment Q (Stone, IAEA, INDC(NDS)-0833, 2021). A site's number counts its element's sites in the structure's order."], "caution": "Some of these results are doubtful; see the notes after them.", "values": {"sites": {"Sc1": {"Vzz_1e21_V_per_m2": 0.36, "asymmetry": 0.0, "Vzz_axis": "along c", "isotope": "45Sc", "quadrupole_coupling_size_MHz": 1.92, "highest_NQR_line_MHz": 0.412}, "Sc2": {"Vzz_1e21_V_per_m2": -0.18, "asymmetry": 0.0, "Vzz_axis": "along c", "isotope": "45Sc", "quadrupole_coupling_size_MHz": 0.983, "highest_NQR_line_MHz": 0.211}, "Mg": {"Vzz_1e21_V_per_m2": 0.16, "asymmetry": 0.0, "isotope": "25Mg", "quadrupole_coupling_size_MHz": 0.773, "highest_NQR_line_MHz": 0.232}, "Pd1": {"Vzz_1e21_V_per_m2": null}, "Pd2": {"Vzz_1e21_V_per_m2": -1.96, "asymmetry": 0.0, "isotope": "105Pd", "quadrupole_coupling_size_MHz": 31.3, "highest_NQR_line_MHz": 9.38}, "Pd3": {"Vzz_1e21_V_per_m2": -0.62, "asymmetry": 0.0, "isotope": "105Pd", "quadrupole_coupling_size_MHz": 9.97, "highest_NQR_line_MHz": 2.99}}}, "structure": {"cell": {"a": 3.279, "c": 16.243}, "sites": [["Sc", "2g", 0, 0, 0.1939], ["Sc", "2g", 0, 0, 0.3978], ["Mg", "1a", 0, 0, 0], ["Pd", "1d", 0.5, 0.5, 0.5], ["Pd", "2h", 0.5, 0.5, 0.0962], ["Pd", "2h", 0.5, 0.5, 0.2954]], "relaxed_in": "r²SCAN", "starting_structure": "a calculated one from the Alexandria database"}, "ground_state": {"method": "r²SCAN", "program": "our DFT code", "energy_above_hull_meV_per_atom": 0, "magnetic_order": "none"}, "notes_on_the_results": {"notes": ["In 10²¹ V/m², Vzz comes out as +0.22 (asymmetry 0.00) at Pd1. That isn't given as a value, since it changes much with the k-points.", "At Sc2, a coarser mesh of k-points changes the gradient by 16%.", "The gradient at Pd2 and Pd3 is what is left of large parts that cancel. In our repeats of gradients over 0.3 × 10²¹ V/m² that passed our other checks, our DFT code's and VASP's sizes differed by over a quarter at 3 of 36 sites of Pd and 12 of 55 of Pt.", "At Mg, Pd2 and Pd3, a coarser mesh of k-points may change the gradient by up to a quarter, or by 0.04 × 10²¹ V/m² where it is small."]}, "run_times": {"this_property": ["Our DFT code, r²SCAN single point with electric field gradients, 2 runs (10 atoms): 10 s (1,176 k-points) and 16 s (2,352 k-points) on 16 vCPUs (AMD EPYC)."]}}